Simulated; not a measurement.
{"material": "amorphous SiO₂/largely crystalline HfO₂ with an oxide layer of Nd", "family": "dipole layers between amorphous silica and largely crystalline hafnia", "design": {"dopant": "Nd", "codopant": null, "share": 50}, "added_cations_1e14_per_cm2": {"Nd": 7.26}, "method": "Learned potentials made this structure. NEP89 quenched the two films, and PET-MAD relaxed them, and then, with every mass set to 25 u, melted the middle of the stack at 5000 K, held it at 3200 K for 4.5 ps, cooled it to 1400 K in 9 ps and then to 100 K, and relaxed it. r²SCAN in our DFT code at 500 eV (PAW, Γ point, dipole correction) then relaxed it for up to 12 steps, towards 0.12 eV/Å. Atoms tagged 0 stayed where the potentials put them, and those tagged 2 moved as one body. The undoped stacks' and crystalline oxides' values were calculated beforehand in our DFT code, with the same PAW files. A threshold shift is the vacuum step of a blank, which is the same stack with a layer of HfO₂, less this stack's. The learned potential is poor for open 4f shells, so it melted La in place of Nd, and only the DFT relaxation tells the two apart. There Nd is trivalent, with its 4f electrons held in the core, so their levels are left out of the gap.", "check_against_measurements": "This method missed its check: for six elements, differences between mean shifts were 0.32 V off, where 0.25 was allowed and predicting no change gives 0.44. That supports a large change's direction, and not its size. The other quantities are unchecked. No measured shift was compared for Nd.", "limits": "There is no silicon channel, gate metal or fixed charge, and the layer was put at the interface by hand. The potentials have no explicit long-range electrostatics. PET-MAD's energies favour large dipoles more than r²SCAN's do, so it probably exaggerates differences between layers. The slab's free faces can set its gap. The melt's height is fixed by an assumed volume for each oxide, which the added thickness mostly repeats.", "note": "This is one small glass. Its step scatters from glass to glass by 0.6 to 1.2 V, depending on the layer, so only the mean of many is a prediction. A state's shares are as our DFT code divides it among the atoms, and another division would give other shares.", "caution": "Some of these results are doubtful; see the notes after them.", "zero_of_the_shifts": "The blank only adds HfO₂ to HfO₂, which should shift nothing, yet its vacuum step lies 0.26 ± 0.05 V from that of the stack with no layer, for an unknown cause. So the zero of these shifts is unsure by about that much, and those from the blank were mostly more negative than the measured ones.", "threshold_shift_of_all_cells_V": {"mean": -0.508, "standard_error": 0.069, "cells": 127, "mean_from_the_stack_with_no_layer": -0.242}, "r2SCAN": {"vacuum_step_hafnia_less_silica_eV": -2.144, "slab_gap_eV": 3.418, "highest_filled_state_shares": {"Si": 0.03, "O": 0.94, "Hf": 0.0, "Nd": 0.03}, "lowest_empty_state_shares": {"Si": 0.0, "O": 0.39, "Hf": 0.61, "Nd": 0.0}, "threshold_shift_V": 0.543, "largest_force_left_eV_per_angstrom": 0.485, "dopants": {"Nd": {"effective_coordination_number": 5.31, "oxygen_bond_angstrom": 2.399, "share_of_its_oxygens_on_Si": 0.41, "share_of_its_oxygens_on_Hf": 0.44}}, "Si_O_Si_bridges": 44, "oxygens_on_one_Si": 8, "O_O_bonds": 0}, "structure_from_the_learned_potentials": {"cell_angstrom": [10.5, 10.5, 29.0], "elements": "Si Si Si Si O Si O O O O O O O O Si O Si O O O O Si Si O Si O Si Si O Si O Si O O Si O O Si Si O Si O O O Si O Si O O O O O O O O Si O O O Si O O O O O O Si O O O Si O O O O Hf Hf Hf O O Hf O Hf O Hf O O Hf O O Hf Hf O O Hf Hf O O Hf Hf O O O O Hf O O Hf O Hf O O Hf O O O O O O O Hf O O O O Hf Hf O O O O O Hf Hf O O O O O O O O Hf Hf Nd O O Nd O O Nd O O Nd O Nd O O O O Nd Nd O Nd", "tags": "10110101010010101001100110010000001010010001110011011111001011010101111012222222211112211112212111111122111221212121221211121121221112221212222211111111111111111111", "positions_angstrom": [[5.344, 1.137, 10.898], [0.029, 0.477, 6.1], [2.722, 0.466, 12.398], [1.279, 0.972, 9.651], [0.359, 4.674, 5.461], [9.092, 1.716, 10.206], [9.82, 3.483, 7.483], [9.084, 1.539, 11.834], [0.684, 6.24, 7.671], [6.752, 0.828, 11.595], [0.181, 1.954, 5.449], [3.672, 9.9, 7.752], [9.926, 7.612, 10.007], [10.15, 7.222, 5.472], [4.484, 3.874, 9.418], [7.643, 7.976, 5.55], [10.272, 6.271, 9.074], [6.54, 6.491, 7.348], [8.519, 3.264, 5.18], [5.29, 0.161, 9.603], [2.477, 6.89, 10.957], [5.299, 6.483, 8.36], [2.772, 0.63, 7.151], [2.241, 1.152, 13.735], [8.094, 0.33, 12.372], [7.267, 3.893, 7.402], [9.726, 9.904, 8.621], [2.032, 5.336, 10.85], [4.418, 3.445, 7.852], [9.18, 8.419, 5.977], [9.658, 9.838, 5.301], [4.358, 3.107, 6.281], [4.987, 6.878, 5.269], [2.139, 1.494, 8.379], [2.892, 5.296, 13.688], [1.559, 10.446, 6.309], [4.459, 4.943, 13.481], [0.732, 6.16, 6.041], [6.57, 6.749, 5.76], [5.219, 8.002, 8.928], [3.713, 6.039, 5.932], [9.44, 8.628, 7.596], [3.912, 6.239, 7.536], [5.129, 2.688, 10.347], [4.42, 9.398, 9.086], [4.662, 7.822, 12.134], [8.556, 4.02, 8.357], [9.779, 0.637, 7.545], [3.278, 9.142, 10.171], [2.787, 6.87, 14.139], [2.232, 6.563, 5.539], [0.106, 2.055, 9.807], [5.413, 5.28, 9.493], [9.185, 6.938, 12.627], [8.278, 3.022, 9.636], [8.854, 7.811, 11.312], [7.074, 5.351, 5.109], [8.817, 5.601, 8.68], [2.163, 4.517, 14.915], [9.993, 3.36, 5.872], [0.611, 5.294, 10.079], [4.31, 0.768, 12.093], [3.708, 4.437, 5.584], [0.683, 9.968, 9.343], [3.584, 1.677, 6.192], [1.949, 4.844, 12.391], [7.146, 3.866, 5.778], [3.068, 4.365, 10.036], [2.022, 0.986, 11.051], [8.677, 0.194, 9.632], [3.254, 8.208, 11.488], [5.812, 2.971, 5.548], [2.496, 10.418, 18.098], [0.709, 6.395, 23.838], [7.712, 6.394, 23.831], [4.212, 10.276, 22.36], [5.961, 2.44, 23.461], [7.711, 10.278, 22.362], [5.961, 3.911, 22.068], [9.463, 6.439, 21.875], [9.46, 2.44, 23.467], [5.926, 5.338, 18.098], [4.258, 9.133, 18.189], [6.304, 2.78, 18.651], [0.614, 9.421, 17.98], [5.962, 6.438, 21.875], [9.462, 3.911, 22.076], [4.272, 3.854, 18.441], [0.53, 8.896, 16.131], [4.252, 5.235, 20.175], [7.74, 9.248, 18.437], [7.712, 5.026, 22.358], [7.707, 3.588, 23.888], [0.678, 5.481, 20.221], [0.712, 5.028, 22.363], [7.749, 4.174, 18.228], [3.688, 8.166, 16.589], [7.712, 9.492, 16.462], [0.636, 3.837, 18.366], [2.49, 1.265, 19.682], [2.593, 9.304, 12.567], [9.132, 2.891, 18.862], [2.458, 1.191, 21.878], [2.46, 9.164, 22.077], [9.64, 1.241, 19.809], [2.543, 2.642, 18.112], [4.578, 3.458, 16.5], [0.709, 10.278, 22.363], [5.963, 1.188, 21.878], [5.939, 6.685, 19.673], [2.457, 6.442, 21.88], [0.748, 10.429, 20.177], [4.211, 5.026, 22.359], [7.744, 3.875, 16.294], [4.213, 6.393, 23.833], [5.852, 0.072, 18.152], [9.46, 9.162, 22.072], [4.212, 3.585, 23.886], [4.188, 10.442, 20.192], [5.962, 9.16, 22.071], [5.803, 1.226, 19.801], [7.71, 0.238, 20.134], [7.702, 5.263, 20.139], [0.711, 1.145, 23.838], [4.117, 7.744, 19.682], [9.338, 6.576, 19.754], [2.461, 2.44, 23.463], [4.174, 2.467, 19.962], [7.71, 8.836, 23.888], [0.708, 8.838, 23.889], [9.543, 5.332, 18.18], [0.821, 2.472, 19.909], [2.513, 6.43, 19.754], [2.46, 7.69, 23.465], [4.212, 8.835, 23.887], [0.711, 3.588, 23.891], [9.521, 8.155, 18.51], [7.711, 1.145, 23.837], [6.43, 7.405, 14.392], [4.21, 1.143, 23.832], [2.461, 3.912, 22.074], [9.46, 1.191, 21.881], [5.962, 7.688, 23.461], [9.46, 7.689, 23.461], [5.911, 5.235, 15.43], [8.773, 9.364, 11.995], [2.456, 5.152, 18.166], [8.758, 8.312, 14.661], [6.069, 8.056, 18.142], [7.414, 7.437, 10.741], [6.698, 1.078, 15.952], [9.484, 0.188, 18.136], [7.886, 0.271, 13.96], [1.587, 6.76, 16.162], [4.772, 0.378, 15.423], [6.37, 6.087, 12.163], [9.892, 6.341, 15.358], [7.639, 7.793, 20.041], [7.404, 4.739, 13.78], [1.604, 7.758, 18.617], [2.641, 2.294, 15.682], [9.497, 4.379, 14.595], [0.41, 3.266, 16.548], [4.484, 8.758, 14.429]]}, "structure_after_r2SCAN": {"cell_angstrom": [10.5, 10.5, 29.0], "elements": "Si Si Si Si O Si O O O O O O O O Si O Si O O O O Si Si O Si O Si Si O Si O Si O O Si O O Si Si O Si O O O Si O Si O O O O O O O O Si O O O Si O O O O O O Si O O O Si O O O O Hf Hf Hf O O Hf O Hf O Hf O O Hf O O Hf Hf O O Hf Hf O O Hf Hf O O O O Hf O O Hf O Hf O O Hf O O O O O O O Hf O O O O Hf Hf O O O O O Hf Hf O O O O O O O O Hf Hf Nd O O Nd O O Nd O O Nd O Nd O O O O Nd Nd O Nd", "tags": "10110101010010101001100110010000001010010001110011011111001011010101111012222222211112211112212111111122111221212121221211121121221112221212222211111111111111111111", "positions_angstrom": [[5.236, 1.128, 10.984], [0.029, 0.477, 6.1], [2.743, 0.159, 12.34], [1.326, 0.885, 9.635], [0.359, 4.674, 5.461], [9.136, 1.705, 10.234], [9.82, 3.483, 7.483], [9.055, 1.523, 11.87], [0.684, 6.24, 7.671], [6.707, 0.855, 11.553], [0.181, 1.954, 5.449], [3.672, 9.9, 7.752], [9.866, 7.59, 10.025], [10.15, 7.222, 5.472], [4.454, 3.851, 9.403], [7.643, 7.976, 5.55], [10.258, 6.264, 9.079], [6.54, 6.491, 7.348], [8.519, 3.264, 5.18], [5.073, 0.07, 9.775], [2.321, 6.62, 11.151], [5.299, 6.483, 8.36], [2.772, 0.63, 7.151], [1.826, 0.719, 13.496], [8.01, 0.299, 12.356], [7.267, 3.893, 7.402], [9.726, 9.904, 8.621], [1.932, 5.09, 10.808], [4.418, 3.445, 7.852], [9.18, 8.419, 5.977], [9.658, 9.838, 5.301], [4.358, 3.107, 6.281], [4.987, 6.878, 5.269], [2.139, 1.494, 8.379], [3.063, 4.582, 13.378], [1.559, 10.446, 6.309], [4.613, 4.418, 12.962], [0.732, 6.16, 6.041], [6.57, 6.749, 5.76], [5.293, 8.031, 8.831], [3.713, 6.039, 5.932], [9.44, 8.628, 7.596], [3.912, 6.239, 7.536], [5.052, 2.657, 10.354], [4.348, 9.304, 9.089], [4.704, 7.366, 12.039], [8.556, 4.02, 8.357], [9.779, 0.637, 7.545], [3.214, 8.717, 10.054], [2.768, 6.074, 13.98], [2.232, 6.563, 5.539], [0.197, 1.978, 9.965], [5.387, 5.259, 9.501], [8.883, 6.816, 12.5], [8.35, 3.024, 9.656], [8.66, 7.801, 11.219], [7.074, 5.351, 5.109], [8.817, 5.601, 8.68], [2.782, 3.641, 14.682], [9.993, 3.36, 5.872], [0.504, 5.191, 10.064], [4.271, 0.802, 12.268], [3.708, 4.437, 5.584], [0.69, 9.914, 9.293], [3.584, 1.677, 6.192], [1.942, 4.248, 12.209], [7.146, 3.866, 5.778], [2.987, 4.313, 9.852], [2.251, 0.642, 10.888], [8.7, 0.213, 9.636], [3.314, 7.869, 11.424], [5.812, 2.971, 5.548], [2.449, 9.198, 17.852], [0.728, 5.179, 23.497], [7.731, 5.178, 23.49], [4.231, 9.06, 22.02], [5.98, 1.224, 23.12], [7.73, 9.062, 22.021], [5.98, 2.695, 21.727], [9.482, 5.223, 21.534], [9.479, 1.224, 23.127], [5.964, 4.216, 17.763], [4.244, 7.993, 17.981], [6.391, 1.625, 18.362], [0.599, 8.177, 17.659], [5.981, 5.222, 21.534], [9.481, 2.695, 21.736], [4.327, 2.703, 18.138], [0.517, 7.607, 15.832], [4.294, 4.031, 19.853], [7.706, 8.171, 18.027], [7.731, 3.81, 22.017], [7.726, 2.372, 23.547], [0.706, 4.17, 19.878], [0.73, 3.812, 22.023], [7.78, 3.052, 17.881], [3.561, 7.014, 16.463], [7.653, 8.59, 16.112], [0.646, 2.693, 18.074], [2.485, 0.09, 19.36], [2.814, 9.0, 12.532], [9.191, 1.722, 18.426], [2.477, -0.025, 21.537], [2.479, 7.948, 21.736], [9.654, 0.077, 19.461], [2.552, 1.503, 17.815], [4.775, 2.238, 16.233], [0.728, 9.062, 22.023], [5.982, -0.028, 21.537], [5.981, 5.532, 19.357], [2.476, 5.226, 21.539], [0.732, 9.241, 19.879], [4.23, 3.81, 22.018], [7.646, 2.72, 15.94], [4.232, 5.177, 23.493], [5.77, -1.023, 17.821], [9.479, 7.946, 21.731], [4.231, 2.369, 23.545], [4.201, 9.261, 19.886], [5.981, 7.944, 21.73], [5.817, 0.075, 19.482], [7.72, -0.92, 19.767], [7.753, 4.097, 19.793], [0.73, -0.071, 23.498], [4.093, 6.544, 19.397], [9.383, 5.464, 19.377], [2.48, 1.224, 23.123], [4.196, 1.291, 19.624], [7.729, 7.62, 23.548], [0.727, 7.622, 23.548], [9.55, 4.205, 17.833], [0.825, 1.277, 19.588], [2.517, 5.222, 19.435], [2.479, 6.474, 23.124], [4.231, 7.619, 23.547], [0.73, 2.372, 23.55], [9.358, 6.958, 17.957], [7.73, -0.071, 23.496], [6.338, 6.435, 14.373], [4.229, -0.073, 23.492], [2.48, 2.696, 21.734], [9.479, -0.025, 21.54], [5.98, 6.472, 23.12], [9.479, 6.473, 23.12], [5.867, 4.179, 14.995], [8.582, 9.334, 11.905], [2.536, 4.02, 17.809], [8.85, 6.942, 14.734], [6.061, 6.95, 17.864], [7.278, 7.34, 10.596], [6.448, 0.281, 15.793], [9.574, -0.983, 17.811], [7.853, 0.499, 13.938], [1.573, 5.444, 15.882], [4.492, -0.509, 15.149], [6.49, 5.767, 12.034], [10.006, 4.995, 14.949], [7.683, 6.622, 19.725], [7.468, 4.037, 13.452], [1.32, 6.474, 18.494], [2.729, 1.401, 15.417], [9.269, 2.942, 14.275], [0.548, 2.38, 16.162], [4.388, 7.802, 14.388]]}, "notes_on_the_results": {"known_limit": "Where our DFT code holds a lanthanide's 4f shell in the core, it uses pslibrary's PAW files with an added f projector. That projector was set by agreement with VASP, so a repeat in VASP isn't wholly independent. "}, "run_times": ["melt and quench of 2 cells with the learned potential PET-MAD, 64 runs (164 atoms): 2,869 to 5,592 s each on 4 vCPUs (AMD EPYC, Intel Xeon).", "r²SCAN relaxation in our DFT code, 127 runs (164 atoms): 146 to 1,504 s each on 16 vCPUs (AMD EPYC, Intel Xeon).", "HSE06 single point in our DFT code, 4 runs (164 atoms): 504 to 680 s each on 16 vCPUs (AMD EPYC, Intel Xeon)."]}